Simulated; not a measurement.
{"formula": "Mg4Sb2O9", "space_group": "P-3c1", "property": "point defect", "of": {"defect": "Sb on Mg's site", "site": ["Mg", "4d", "1/3", "2/3", 0.0175]}, "method": {"name": "HSE06 supercell at one k-point, with the atoms held where r²SCAN left them after a search in PBEsol, and corrected for its size", "program": "VASP 6.6.1, with our DFT code for the band gap and the permittivities, and pydefect 0.10.1 for the correction"}, "notes": ["Charges from +3 to +1 were calculated, in a supercell of 120 atoms whose images lie 10.3 Å apart. There, at one mean-value k-point, away from Γ, VASP relaxed twelve defect structures with PBEsol, and then, with r²SCAN, the best at each charge that the defect held. A relaxation stops, often at its first step in the second functional, once it is predicted to gain under 4 meV more in the first or 8 meV in the second, and that gain is counted. One that runs out of steps may have up to 50 meV left. The size correction (after Kumagai and Oba) uses a static permittivity of 8.3 to 11.1 by axis. Of two sites it is on the one that is lowest at a charge of +3, by 0.56 eV in PBEsol. Its other charges were started only there, and on another site its levels may differ.", "VASP then ran HSE06 on three of the defect's structures and on the perfect cell, with the atoms held. Those are the states that were stable in r²SCAN or might become so, and the hybrid hasn't tested any other charge. The valence-band top is the perfect cell's highest level, moved by r²SCAN's step from its k-point to the true top, and the gap of 4.8 eV is HSE06's by our DFT code. These values leave out spin–orbit coupling, which hardly changes the ground state's gap.", "Only the nearest neighbours are listed, so longer bonds may be left out.", "The remaining notes are on the crystal's structure and ground state.", "The gap in r²SCAN is typically 20 to 30% too narrow, by our tests."], "caution": "Some of these results are doubtful; see the notes after them.", "values": {"host_band_gap_eV": 4.82, "stable_charges": null, "transition_levels": [{"charges": "+3/+1", "above_valence_band_eV": 2.85, "below_conduction_band_eV": 1.97}, {"charges": "+1/0", "above_valence_band_eV": null, "below_conduction_band_eV": null}]}, "structure": {"cell": {"a": 5.169, "c": 13.962}, "sites": [["Mg", "4d", "1/3", "2/3", 0.0175], ["Mg", "4d", "1/3", "2/3", 0.3131], ["Sb", "4c", 0, 0, 0.1441], ["O", "6f", 0.2864, 0, 0.25], ["O", "12g", 0.0288, 0.3525, 0.9144]], "relaxed_in": "r²SCAN", "starting_structure": "a calculated one from the Alexandria database"}, "ground_state": {"method": "r²SCAN", "program": "our DFT code", "energy_above_hull_meV_per_atom": 0, "magnetic_order": "none"}, "notes_on_the_results": {"notes": ["The study in r²SCAN has these doubts. No charge more negative than +1 was calculated. The defect may rearrange again to take more carriers, so which of those are stable isn't known. The hybrid ran only on its structures, so a level beside a charge of 0 isn't settled here either.", "As the Fermi level rises through the gap, the defect's charge seems to go from +3 to +1, then 0. (+3/+1) lies 2.85 eV above the valence-band top and 1.97 eV below the conduction-band bottom. It takes more than one electron at once (negative U), and there the charge +2 lies 0.13 eV higher. (+1/0) is shallow: no supercell had that charge, and a hydrogen-like model with a calculated band mass of 0.38 free-electron masses binds it by roughly 0.061 eV. No negative state was found to be stable in the gap.", "Counting from the valence-band top, the study from r²SCAN's energies, in the same gap, has (+3/+1) at 2.91 eV; (+1/0) shallow, about 0.061 eV from the conduction-band bottom by a hydrogen-like model. Not all of that study's levels are settled.", "At a charge of +3, it has 6 O at 1.98 to 2.02 Å, where Mg had 6 O at 2.06 to 2.15 Å. At a charge of +1, it has 6 O at 2.19 to 2.25 Å, where Mg had 6 O at 2.06 to 2.15 Å.", "No run was made at a charge of 0, so a deeper state there isn't ruled out. No run was made at a negative charge, since the search stops where PBEsol shows no level of the defect's own for more electrons, so such a state isn't ruled out. No search was made for a distortion that traps its electron on the host's atoms, and one so light is taken to stay free.", "HSE06 often makes so wide a gap too narrow, by a few tenths of an eV or, in the widest, by over 2 eV, so levels may lie further from one edge or both than is given, and one just inside the true gap may be missed."], "on_the_method": {"known_error": "This sort of defect wasn't checked systematically, but donors' levels deeper than 0.1 eV were 0.3 eV from measured ones on average, and anion vacancies' 0.5 eV."}}, "run_times": {"this_property": ["Our DFT code, HSE06 single point (30 atoms, 36 k-points): 46 s on 16 vCPUs (AMD EPYC).", "Our DFT code, r²SCAN single point with band energies (30 atoms, 72 k-points, bands at 4 k-points): 16 s on 4 vCPUs (AMD EPYC).", "Our DFT code, r²SCAN DFPT Γ-point phonons, permittivity and Born charges with their ground state (30 atoms, 36 k-points, further k-points of its own for the field's response): 64 s on 16 vCPUs (AMD EPYC).", "pydefect, finite-size charge corrections, 18 runs: 2 to 4 s each on 4 vCPUs, summing to 50 s.", "Its runs, timed or not, include those on the perfect crystal, and the semilocal search for the defect's structures."]}}